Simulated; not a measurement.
{"formula": "Sc5TiIn2", "space_group": "Amm2", "property": "orbital make-up of the electronic states", "method": {"name": "r²SCAN, with Löwdin's projections of the states", "program": "our DFT code", "known_error": "In our tests on 61 crystals, our DFT code and VASP agreed within 0.05 eV on a centre and 1 point on a share nine times in ten, but another choice of orbitals often changes a share by 10 to 60% of itself, and typically moves a centre by 0.1 eV, or by 0.3 for an early metal's d and 0.7 for a metal's p."}, "notes": ["Our DFT code projects the states on free atoms' orbitals, made orthogonal by Löwdin's method, and our own script averages over energy, so counts and shares are approximate.", "A shell's centre is the mean energy of the middle 80% of its filled states, over all its element's atoms, and its marks are the means around their 10% and 90% points. Its count includes its share of the bonds, so a formally empty shell has one too.", "Energies are from the Fermi level, and states are counted down to −17 eV. A shell may have gaps between its marks, so its centre is a mean and needn't be a level. Weight in a distant band can pull a mark far out, and the centre too.", "Densities of states are of both spins, and are converged to about 5%, except beside narrow peaks and in dips. Those at the Fermi level are averaged over about 0.1 eV, so beside a steep edge they take in its tail.", "The rest of the states lies in shells that aren't named, such as most elements' outer s, or in no orbital, as between the atoms. Most metals' empty p shells aren't projected on, so their neighbours' counts and shares take in part of that weight.", "The d shell of Sc is wide enough to take in part of the neighbours' states, so its weight in the filled states and at the Fermi level can be too high.", "These states are calculated without spin–orbit coupling, which would split In 5p.", "The remaining notes are on the crystal's structure and ground state.", "r²SCAN can give a metal moments that are too large, or that the real one lacks, and can choose the wrong order."], "structure": {"cell": {"a": 5.129, "b": 6.414, "c": 10.872}, "sites": [["Sc", "2a", 0, 0, 0], ["Sc", "4d", 0, 0.2507, 0.2546], ["Sc", "4e", 0.5, 0.2444, 0.5777], ["Ti", "2b", 0.5, 0, 0.3263], ["In", "2a", 0, 0, 0.5001], ["In", "2b", 0.5, 0, 0.8315]], "relaxed_in": "r²SCAN", "starting_structure": "a calculated one from the Open Quantum Materials Database"}, "values": {"filled_shells": {"Sc 3d": {"electrons_per_atom": 1.8, "centre_eV": -1.26, "lower_mark_eV": -3.5, "upper_mark_eV": -0.3}, "Ti 3d": {"electrons_per_atom": 2.9, "centre_eV": -1.05, "lower_mark_eV": -2.4, "upper_mark_eV": -0.5}, "In 5s": {"electrons_per_atom": 1.2, "centre_eV": -6.01, "lower_mark_eV": -7.0, "upper_mark_eV": -3.6}, "In 5p": {"electrons_per_atom": 2.9, "centre_eV": -2.03, "lower_mark_eV": -3.8, "upper_mark_eV": -0.8}}, "states_at_the_fermi_level_per_eV_per_atom": 0.44, "mean_states_per_eV_per_atom_in_ranges_from_the_fermi_level": {"−1.5 to 0 eV": 0.98, "−0.3 to 0 eV": 0.43, "0 to 0.3 eV": 0.65, "0 to 1.5 eV": 1.16}, "shares_at_the_fermi_level_percent": {"Sc 3d": 78, "Ti 3d": 8, "In 5p": 6, "the rest": 8}, "states_at_the_fermi_level_per_eV_per_atom_of_its_element": {"Sc 3d": 0.55, "Ti 3d": 0.27, "In 5s": 0.003, "In 5p": 0.1}}, "ground_state": {"method": "r²SCAN", "program": "our DFT code", "energy_above_hull_meV_per_atom": 17, "magnetic_order": "ferromagnetic"}, "notes_on_the_results": {"notes": ["Within 1.5 eV of the Fermi level the density of states, per eV and atom and averaged over about 0.1 eV, is highest (1.61) at +0.85 eV. Within 1.5 eV of the Fermi level it is lowest (0.42) at −0.10 eV."]}, "run_times": {"this_property": ["Our DFT code, r²SCAN single point with density of states (8 atoms, 7×7×7 k-mesh, 1,872-point k-mesh for the density of states, spin-polarised): 93 s on 16 vCPUs (AMD EPYC)."]}}